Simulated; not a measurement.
{"title": "Cl• breaking the Si–Si chain bond of (*Si)(*SiF)₂SiF, on Si(110), with one F on each top Si atom", "sort": "a radical's attack on a chain bond", "process": "chemical etching, by neutral molecules or atoms in a vacuum, with no ions, light or solvent", "equation": "(*Si)(*SiF)₂SiF + Cl(g) → (*Si)(*SiF)SiClF + *SiF•", "notation": "A star marks an atom that is bound to the rest of the solid, a dot a dangling bond, and (g) one molecule or atom in the gas.", "surface": "Si(110), with one F on each top Si atom. It was made from the H-ended face, with F in place of each H.", "molecules": ["Cl, chlorine atom"], "series": [{"series": "A radical breaks one of a surface atom's bonds (the surface: Si(110), with one F on each top Si atom; the site: 1; the bond: to *SiF (a chain bond); the atom's end groups: F; the atom's bonds to the solid: 3; the atom that the radical attacks: the reacting one)", "what_changes": "the etchant", "here": "Cl"}, {"series": "A radical breaks one of a surface atom's bonds (the etchant: Cl; the atom's end groups: F; the atom's bonds to the solid: 3; the atom that the radical attacks: the reacting one; the kind of bond: one to the solid)", "what_changes": "the surface and its site", "here": "Si(110), with one F on each top Si atom; site 1; (*Si)(*SiF)₂SiF; bond to *SiF (a chain bond)"}, {"series": "A radical breaks one of a surface atom's bonds (the etchant: Cl; the surface: Si(110), with one F on each top Si atom; the site: 1; the atom's end groups at first: F; the atom that the radical attacks: the reacting one; the kind of bond: one to the solid; the earlier steps' gas: F₂)", "what_changes": "the number of earlier steps on that atom", "here": "0, (*Si)(*SiF)₂SiF, bond to *SiF (a chain bond)"}], "method": {"slab": "The slab was cut from the bulk crystal, with 5 atomic layers and an H-capped back. The lowest layer and its H are held. For this record DFT relaxed all but the 24 held atoms of the slab's 84 (Si₆₀H₁₂F₁₂), in a periodic cell of 11.53 by 10.87 Å at 90° (1.25 nm²) that is 25 Å high. The cell's sides and the held atoms' places were set beforehand, with our DFT code, another plane-wave PAW code.", "dft": "Plane-wave PAW DFT in VASP 6.6.1, with a cutoff of 500 eV, a 2×2 mesh of k-points shifted from Γ by 0.5 and 0.5 of a step, Gaussian smearing of 0.01 eV and a dipole correction. Each gas is one molecule in a box, at the same cutoff. The PAW datasets are VASP's Cl_h, F_GW_new, H_GW and Si, whose projectors are applied in real space on slabs. Structures were converged on r²SCAN+rVV10's own forces, to 0.03 eV/Å unless a doubt says otherwise, by our optimiser, in which a learned potential only chooses the next point. Each energy is then a single point from a fresh start, with its total moment held at a whole number. Where a closed shell on a slab had orbitals that polarise easily, or a narrow gap, a start with opposed moments was tried too, and a triplet if that won, if the gap was narrow or, in r²SCAN+rVV10, if one atom had filled and empty levels close together. A molecule with a small gap was tried at other total moments. Other methods began from r²SCAN+rVV10's moments, and on a slab kept an open shell's total. The lowest state is given, and that search can miss a lower one. The values in HSE06-D3(BJ), rev-vdW-DF2 and RPBE are such single points on r²SCAN+rVV10's structures, and not those methods' own minima or saddles. RPBE has no dispersion term, so can put a state that dispersion binds, as it does a large adsorbed molecule, far too high. Short launches in RPBE start each run, seed its spins, and print the charges of r²SCAN+rVV10's orbitals, which they then hold still. Their energies and forces, of which VASP can warn, aren't used. HSE06's exact exchange is on VASP's coarser grid (PRECFOCK = Fast), which by an estimate puts about 1% of such cases off by 0.02 to 0.05 eV, or over 10% of a small value.", "search": "Paths were searched with the potential PET-MAD (PET-MAD-S 1.6, learned from r²SCAN without spin), with D3(BJ) added. From 2 choices of reacting atoms it relaxed 97 poses with the bonds half made, tried to climb from 4 of them to saddles, and drove the bonds from 10 other starts, and found 8 paths, repeats included. 2 of the lowest paths were then tried in DFT. The record gives one that runs downhill from the gas if there is one, and otherwise the lowest, preferring those without side reactions. Each saddle has a negative curvature in DFT, and was followed down on both sides. A lower path, or another reaction altogether, may exist. Any barrier between the gas and the path's start wasn't searched for in DFT. Beside those counts, a second search from 22 new starts, with another learned potential, offered DFT one further path. Paths that begin after some other reaction were refused. That was so for 2 of the first search's tries, so another reaction may come first. The lowest product was also sought by a second search, from new starts. Products with no other broken bond were also sought from every side of the bond. In a further try DFT led the etchant to the bond along 5 open lines, which PET-MAD had helped to choose. On a line, one of the etchant's atoms was held near points 0.2 Å apart while the rest relaxed roughly, and was then let go. Saddles were sought freely from the humps of any line that ended as asked. Of 5 starts, 4 gave the step's new bonds with no other change, and 1 took the etchant to another atom or bond. DFT then repeated 1 refused start, from this try or the earlier searches, with the same step at any atom that is equivalent by symmetry now counting. That gave no whole path that could be used.", "zero_point_terms": "They are harmonic, from the vibrations of 9 atoms at and around the reacting bonds, with all the others held. DFT's are from central differences of 0.03 Å, which soften the turning of an X–H, so that a free H₂'s or HF's reads up to about 200i cm⁻¹. "}, "known_errors": ["For five abstractions of H from silanes and germane by H or Br atoms in the gas, whose measured activation energies are 0.03 to 0.22 eV, r²SCAN+rVV10 and HSE06-D3(BJ) gave no barrier, and CCSD(T) on r²SCAN+rVV10's paths was 67% too low, so all missed our mark. The highest step of one atom's removal didn't predict the measured activation energies of eight whole etches of Si and SiO₂, and missed our mark. Three of those, all by halogens or their atoms, had a stage for which no path to a stable product was found, and the other five were off by 0.8 eV on average (about 80%). These checks, and any counts of repeated searches, are from calculations in our DFT code, another code. The quickest 26 of 28 steps that were searched afresh in both codes had the same sort of outcome, though in one a search found only a part of the path. Their r²SCAN+rVV10 barriers and other energies differed by a mean 0.018 eV (under 2%), and by at most 0.05 eV but for two reaction energies (0.13 and 0.28 eV), whose searches probably found different products. The other 2 weren't compared.", "In a random 44 steps with a whole barrier, a harder search from another seed moved that by a mean 0.04 eV (3%), and lowered no highest saddle by over 0.05 eV, but in two it found only a barrier 0.3 or 0.5 eV (5 or 48%) higher. Of eight with a partial or stray path, it lowered one by 1.05 eV (75% of those barriers' mean). Of 11 with no barrier, it gave a saddle in one. ", "Energies are electronic ones, extrapolated to no smearing, with no zero-point, thermal or entropy terms and no spin–orbit coupling. They hold for this slab and coverage, and the slab's size wasn't varied for this case.", "A radical's barrier depends on the side from which it comes, and even a harder search can miss the best side. "], "doubts": ["Semilocal DFT spreads an unpaired electron too widely, which usually lowers a radical's barriers, and can remove them.", "Spin–orbit coupling is left out. It lowers a free halogen atom more than a bound one, so energies from the gas are too low, slightly for Cl and most for I.", "Some of these results are doubtful; see the notes after them."], "reacting_bonds": {"mechanism_searched": "The radical binds to the reacting Si atom, and the bond parts. An attack on the bond's other atom is another step.", "site_and_mechanism": "directly", "bonds_to_form": ["Si49–Cl85"], "bonds_to_break": ["Si49–Si58"]}, "outcome": "One saddle was found on the path. ", "values": [{"quantity": "barrier, for a later part of the step, with further reactions", "definition": "The energy of the saddle less that of the path's start. It isn't that of the equation as written, since other bonds have changed too (in the saddle, Si52–F76 parted or parting).", "eV": {"r²SCAN+rVV10": 1.32, "HSE06-D3(BJ)": 1.41, "rev-vdW-DF2": 1.21, "RPBE": 1.44}}, {"quantity": "saddle's energy from the gas, for a later part of the step, with further reactions", "definition": "The energy of the saddle less that of the reactants apart. It's negative where the saddle lies below the gas's level. It isn't that of the equation as written, since other bonds have changed too (in the saddle, Si52–F76 parted or parting).", "eV": {"r²SCAN+rVV10": -0.15, "HSE06-D3(BJ)": 0.15, "rev-vdW-DF2": -0.26, "RPBE": 0.62}}, {"quantity": "reverse barrier, for a part of the step, with further reactions", "definition": "The energy of the saddle less that of the path's end. It isn't that of the equation as written, since other bonds have changed too (in the saddle, Si52–F76 parted or parting; in the path's end, Si52–F76 parted).", "eV": {"r²SCAN+rVV10": 1.12, "HSE06-D3(BJ)": 1.25, "rev-vdW-DF2": 0.86, "RPBE": 0.87}}, {"quantity": "reaction energy, with further reactions", "definition": "The energy of the path's end less that of the reactants apart. It's negative where the step releases energy. The product is the minimum in which this path ends, and may not be the lowest. It isn't that of the equation as written, since other bonds have changed too (in the path's end, Si52–F76 parted).", "eV": {"r²SCAN+rVV10": -1.27, "HSE06-D3(BJ)": -1.1, "rev-vdW-DF2": -1.13, "RPBE": -0.25}}], "notes": ["The first search's path had its top at -0.14 eV from the reactants apart in r²SCAN+rVV10, and a saddle at which none of the step's bonds was clearly changing. So the search was repeated from another seed. That gave a path whose saddles and end reach -0.14 eV, and whose end, which may be no minimum or may have reacted further, lies at -1.27 eV. It was less sound or not clearly better, so this record gives the first. The first's end lies at -1.27 eV.", "No rate is given, since the barrier or the vibrations that were calculated don't support one."], "states": {"about": "All of these are r²SCAN+rVV10's, unless a key names another method. An atom's number is its place in the cell, and a bonded neighbour is any atom within about 1.3 times the sum of the covalent radii, which at a saddle can be a mere contact. Energies count from the surface before the step, with any arriving gas far away. An imaginary wavenumber is from DFT's curvature along a direction that the optimiser's model gave, so its size is roughly a lower limit. An atom's moment is that within its Voronoi cell. A slab's gap and edges are those of the whole thin slab at its k-points, surface states and underside included, so they aren't the material's own. Those points omit Γ, so they can overstate even the slab's gap, and serve only to compare states. The dipole is the whole cell's, and is positive where its positive end is on top. Bader's charges are left out where their basins were doubtful, and on a slab with covalent bonds between like atoms, where their signs can mislead. Hirshfeld's are on another scale, and are usually several times smaller. ", "in_order": [{"state": "the surface before the step", "is": "a minimum", "lengths_Å": {"Si49–Si58": 2.35}, "bonded_neighbours_Å": {"Si49": "F73 1.60, Si56 2.35, Si58 2.35, Si46 2.36", "Si58": "F82 1.61, Si51 2.35, Si49 2.35, Si40 2.36"}, "hirshfeld_charges_e": {"Si49": 0.18, "Si58": 0.18}, "gap_eV": {"r²SCAN+rVV10": 2.0, "HSE06-D3(BJ)": 2.43}, "band_edges_from_the_vacuum_eV": {"r²SCAN+rVV10": {"highest_filled": -7.01, "lowest_empty": -5.02}, "HSE06-D3(BJ)": {"highest_filled": -7.38, "lowest_empty": -4.95}}, "dipole_e_Å": -1.21}, {"state": "the arriving gas", "is": "an atom of Cl", "bonded_neighbours_Å": {"Cl85": "none"}, "hirshfeld_charges_e": {"Cl85": 0.0}, "moments_muB": {"molecule": 1.0, "Cl85": 1.0}}, {"state": "the path's start", "is": "a minimum", "energy_eV": -1.46, "lengths_Å": {"Si49–Cl85": 2.1, "Si49–Si58": 2.72}, "bonded_neighbours_Å": {"Si49": "F73 1.64, Cl85 2.10, Si56 2.36, Si46 2.41, Si58 2.72", "Si58": "F82 1.60, Si40 2.35, Si51 2.36, Si49 2.72", "Cl85": "Si49 2.10"}, "hirshfeld_charges_e": {"Si49": 0.18, "Si58": 0.19, "Cl85": -0.01}, "moments_muB": {"cell": 1.0, "Si58": 0.35, "Si49": 0.12, "Cl85": 0.11}, "gap_eV": {"r²SCAN+rVV10": 0.79, "HSE06-D3(BJ)": 1.16}, "dipole_e_Å": -1.16}, {"state": "the saddle", "is": "a saddle", "energy_eV": -0.15, "lengths_Å": {"Si49–Cl85": 2.04, "Si49–Si58": 3.85}, "angles_deg": {"Si58–Si49–Cl85": 60}, "imaginary_wavenumber_per_cm": 451, "bonded_neighbours_Å": {"Si49": "F73 1.61, Cl85 2.04, Si56 2.34, Si46 2.36", "Si58": "F82 1.59, F76 2.00, Si40 2.33, Si51 2.36", "Cl85": "Si49 2.04"}, "hirshfeld_charges_e": {"Si49": 0.24, "Si58": 0.28, "Cl85": -0.02}, "moments_muB": {"cell": 1.0, "Si58": 0.19, "Si52": 0.18}, "gap_eV": {"r²SCAN+rVV10": 0.38, "HSE06-D3(BJ)": 0.55}, "dipole_e_Å": -1.03, "other_bonds_since_the_reactants": "Si58–F76 formed"}, {"state": "the path's end", "is": "a minimum", "energy_eV": -1.27, "lengths_Å": {"Si49–Cl85": 2.04, "Si49–Si58": 3.66}, "bonded_neighbours_Å": {"Si49": "F73 1.62, Cl85 2.04, Si56 2.35, Si46 2.39", "Si58": "F76 1.60, F82 1.60, Si40 2.33, Si51 2.35", "Cl85": "Si49 2.04"}, "hirshfeld_charges_e": {"Si49": 0.24, "Si58": 0.31, "Cl85": -0.04}, "moments_muB": {"cell": 1.0, "Si52": 0.62}, "gap_eV": {"r²SCAN+rVV10": 1.14, "HSE06-D3(BJ)": 1.52}, "dipole_e_Å": -1.1, "other_bonds_since_the_reactants": "Si58–F76 formed, and Si52–F76 parted"}]}, "structures": {"about": "Positions in Å of the reacting groups and the atoms that hold them, with the vacuum along +z. The minima and saddles are r²SCAN+rVV10's. The slab is periodic in its plane, so two bonded atoms may be printed a cell apart.", "the path's start": "Si40 7.67 6.81 12.90; Si46 5.82 2.73 13.01; Si49 5.51 3.87 15.11; Si51 9.59 4.06 14.85; Si56 3.84 5.52 14.91; Si58 7.69 5.46 14.82; F73 4.51 2.68 15.65; F76 9.63 8.60 16.19; F82 7.73 6.53 16.01; Cl85 6.65 3.88 16.87", "the saddle": "Si40 7.72 6.87 12.88; Si46 5.75 2.66 12.98; Si49 5.32 3.68 15.06; Si51 9.63 4.25 14.93; Si56 3.86 5.50 14.92; Si58 8.26 6.16 15.03; F73 4.27 2.63 15.68; F76 9.14 7.83 15.69; F82 7.05 6.37 16.03; Cl85 6.81 3.54 16.45", "the path's end": "Si40 7.77 6.88 12.84; Si46 5.74 2.69 13.03; Si49 5.18 3.62 15.15; Si51 9.52 4.11 14.90; Si56 3.74 5.47 14.94; Si58 8.02 5.92 14.95; F73 4.06 2.55 15.61; F76 8.71 6.97 15.95; F82 6.51 5.92 15.50; Cl85 6.52 3.38 16.66"}, "notes_on_the_results": {"doubts": ["By the path's end, Si52–F76 parted too. The equation doesn't show that, and the energies include it.", "One of the potential's lowest adsorbed complexes reacted as DFT relaxed it, by this step or another, so there may be a way with no barrier.", "At the saddle none of the step's own bonds is clearly forming or breaking: each is either well beyond a bond's length or little changed by the unstable mode, in which F76 moves most. So it's either a very loose saddle or that of another motion on the way, such as a group's turning. Values that rest on it are this path's, and a better path may lie lower."]}, "run_times": ["r²SCAN+rVV10 relaxation in VASP, with the learned potential PET-MAD choosing the steps (84 atoms): 653 s on 16 vCPUs (AMD EPYC).", "r²SCAN+rVV10 single point in VASP, after a rough start in RPBE, 12 runs (84 to 85 atoms): 297 to 1,544 s each on 32 vCPUs (AMD EPYC).", "search for the step's paths with the learned potential PET-MAD and D3(BJ), 2 runs (85 atoms): 941 to 2,330 s each on 16 vCPUs (AMD EPYC, Intel Xeon).", "starts for a second search with the learned potential PET-MAD and D3(BJ), 2 runs (85 atoms): 124 to 127 s each on 8 vCPUs (AMD EPYC).", "searches for saddles and their ends with a learned potential, and not DFT, 2 runs (85 atoms): 108 to 140 s each on one shared H100.", "single points on a second search's paths with the learned potential PET-MAD and D3(BJ), 2 runs (85 atoms): 28 to 42 s each on 4 vCPUs (AMD EPYC, Intel Xeon).", "r²SCAN+rVV10 relaxation in VASP, with the learned potential PET-MAD choosing the steps, 5 runs (84 to 85 atoms): 435 to 9,946 s each on 32 vCPUs (AMD EPYC, Intel Xeon).", "r²SCAN+rVV10 relaxation of a molecule in VASP, with the learned potential PET-MAD choosing the steps (1 atoms): 99 s on 8 vCPUs (AMD EPYC).", "r²SCAN+rVV10 single point of a molecule in VASP, after a rough start in RPBE (1 atoms): 266 s on 8 vCPUs (AMD EPYC).", "r²SCAN+rVV10 search for saddles and their ends in VASP, with the learned potential PET-MAD choosing the steps, 2 runs (85 atoms): 9,247 to 15,055 s each on 32 vCPUs (AMD EPYC).", "search for the lowest product with the learned potential PET-MAD and D3(BJ) (85 atoms): 221 s on 16 vCPUs (AMD EPYC).", "first guesses at the step's saddles with the learned potential PET-MAD and D3(BJ) (85 atoms): 139 s on 16 vCPUs (AMD EPYC).", "relaxations with a learned potential, and not DFT (85 atoms): 21 s on one shared H100.", "rev-vdW-DF2 single point of a molecule in VASP, after a rough start in RPBE (1 atoms): 163 s on 8 vCPUs (Intel Xeon).", "RPBE single point of a molecule in VASP, after a rough start in RPBE (1 atoms): 61 s on 8 vCPUs (Intel Xeon).", "HSE06-D3(BJ) single point of a molecule in VASP, after a rough start in RPBE (1 atoms): 149 s on 8 vCPUs (Intel Xeon).", "rev-vdW-DF2 single point in VASP, after a rough start in RPBE (84 atoms): 227 s on 16 vCPUs (AMD EPYC).", "RPBE single point in VASP, after a rough start in RPBE (84 atoms): 195 s on 16 vCPUs (AMD EPYC).", "HSE06-D3(BJ) single point in VASP, after a rough start in RPBE, 7 runs (84 to 85 atoms): 929 to 2,298 s each on 32 vCPUs (AMD EPYC, Intel Xeon).", "rev-vdW-DF2 single point in VASP, after a rough start in RPBE, 6 runs (85 atoms): 243 to 623 s each on 32 vCPUs (AMD EPYC, Intel Xeon).", "RPBE single point in VASP, after a rough start in RPBE, 6 runs (85 atoms): 191 to 369 s each on 32 vCPUs (AMD EPYC).", "r²SCAN+rVV10 force constants by finite differences in VASP, 7 runs (84 to 85 atoms): 5,776 to 12,200 s each on 32 vCPUs (AMD EPYC).", "r²SCAN+rVV10 force constants by finite differences in VASP (1 atoms): 495 s on 8 vCPUs (Intel Xeon).", "search for open lines to the bond with the learned potential PET-MAD and D3(BJ) (85 atoms): 375 s on 16 vCPUs (Intel Xeon).", "r²SCAN+rVV10 search for a direct attack in VASP, with the learned potential PET-MAD choosing the steps, 6 runs (85 atoms): 17,598 to 38,597 s each on 32 vCPUs (AMD EPYC, Intel Xeon).", "search for an intact product with the learned potential PET-MAD and D3(BJ) (85 atoms): 301 s on 16 vCPUs (AMD EPYC)."]}